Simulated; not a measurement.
{"step": "CH3CHCHC* → CH2CHCHC* + H*", "face": "γ-TiAl(110)", "about": "Part of a network of reactions for the thermal atomic layer deposition of TiAl on itself. The slab was cut from the crystal at rev-vdW-DF2's lattice (a = 2.808, c = 4.064 Å), and is 8.4 Å thick, with its lowest 57% of atoms held and Al outermost. Its indices are those of the usual four-atom cell, whose a is √2 times that one. In rev-vdW-DF2 it had the lowest surface energy, by only 1 to 3%, of 8 endings of 5 low-index faces that aren't polar, each in its smallest cell, at chemical potentials midway between those of the film's equilibria with its two neighbouring solids. In rev-vdW-DF2's tests of this slab with Cl, CO and an adatom, a finer k-mesh than the energies' moved an energy of adsorption by up to 0.02 eV (1.3%), a wider cell (where the site was the same) by 0.02 eV (1.4%), and more held layers by 0.09 eV (6.0%), where the percentages are of those energies' mean size. The film is taken to be this form of the crystal, though it may grow in another, or be amorphous. The clean slab has no moment in rev-vdW-DF2, but r²SCAN+rVV10 has a magnetic state that is 5 meV an atom lower, which isn't used.", "method": "Plane-wave PAW DFT in our DFT code. rev-vdW-DF2 made the structures and vibrations, from starts that learned potentials proposed, and r²SCAN+rVV10, optB88-vdW and RPBE are single points on those structures. optB88-vdW is close kin to rev-vdW-DF2, so their agreement shows little, and RPBE has no dispersion, so it binds large fragments too weakly. A star marks what is adsorbed. Each fragment is alone in its cell on a clean face, where a film that grows is crowded and rough. Energies are electronic, with no zero-point energy unless they say so. The slab is Al48Ti36, with its lowest 48 atoms held, in a cell of 1.37 nm² by 25 Å, with a dipole correction. Its k-mesh is 2×2 shifted for structures and 3×3 for energies, which are extrapolated from a Gaussian smearing of 0.2 eV. Each energy had a search for lower electronic states. rev-vdW-DF2's also tested for a magnet, and the other methods have spin only where it found one. Wavenumbers are with the slab held still, so by the reduced mass the stretch of a bond to one of its atoms is too low, by up to about half where that atom is much the lighter. Reactants and products are each at their lowest found, and apart, from runs that aren't among those timed here. Atoms count as bonded within 1.22 times the sum of their covalent radii plus 0.1 Å, and hollows of different stacking aren't told apart.", "search": "The learned potential PET-MAD began 18 scans and 40 guesses with the bonds half made, and refined the lowest, which it also tried at 24 other places. Another learned potential climbed from 32 copies of the lowest tops. DFT tried 2 of the lowest paths, and a lower one may exist. Moves between sites and conformers are taken to be faster than the step. One calculator jumped between all these structures, which is the likely cause of any warning on its trajectory's energy.", "known_errors": ["Against 15 barriers of small molecules on Ru, Rh, Ir and NiAl, derived from measurements (three are those of functionals that match molecular beams, one of them RPBE), the mean absolute error was 0.41 eV (46% of the mean size) in rev-vdW-DF2, 0.50 (55%) in r²SCAN+rVV10, 0.35 (39%) in optB88-vdW and 0.16 (18%) in RPBE. On average rev-vdW-DF2 put the 7 from the gas 0.56 eV (77%) too low, the 5 splittings on the surface 0.29 eV (31%) too low and the 3 recombinations 0.28 eV (22%) too high. In rev-vdW-DF2, 29 differences between them of over 0.2 eV (0.87 on average) were 58% off, and 86% had the right sign. So rev-vdW-DF2 missed our pass mark (0.2 eV and 25%, with differences under 50% off and 85% right in sign). RPBE met it. Trends between faces are barely tested. No measured case had a halogen, a precursor or a large ligand, or was on Mo or a silicide.", "A random 162 steps were searched again on PET-MAD alone, about three times as hard and from another seed. In rev-vdW-DF2 its top was over 0.1 eV lower (about 14% of a typical barrier) in 24, and that much higher in 11. Only 10 of the lower ones were converged saddles that lead to the products, and those were at most 0.5 eV lower.", "As a test of the program alone, VASP made r²SCAN+rVV10 single points on the same structures for 1099 steps of smaller fragments without spin. Its barriers differed from our DFT code's by a mean 0.004 eV (0.6% of their mean size), and by at most 0.03."], "outcome": "The top is a saddle that was converged on DFT's forces, with a negative curvature along its mode. DFT relaxations from its two sides gave the structures before and after it. Those could stop at 0.05 eV/Å, so either may be a shelf and no true minimum.", "top_above_the_reactants_eV": {"rev-vdW-DF2": 1.2, "r²SCAN+rVV10": 1.26, "optB88-vdW": 1.25, "RPBE": 1.46, "range": "0.26 eV, 20% of their mean size (0.06 eV without RPBE)"}, "reaction_energy_eV": {"rev-vdW-DF2": -0.17, "r²SCAN+rVV10": -0.18, "optB88-vdW": -0.16, "RPBE": 0.09, "range": "0.27 eV, 180% of their mean size (0.02 eV without RPBE)", "signs": "differ, but only by RPBE's"}, "rates": {"about": "By transition-state theory, at kT/h over the highest in free energy of the top and the two sides, with no tunnelling, diffusion or count of equivalent paths. Where two fragments meet, a constant is per site, and is to be multiplied by both coverages. The adsorbate's atoms vibrate harmonically on a rigid slab, with imaginary modes and those under 50 cm⁻¹ raised to that, which understates the entropy of what is loosely bound.", "°C": [200, 300, 400], "forward": {"rev-vdW-DF2_zero_point_change_to_the_top_eV": -0.18, "rev-vdW-DF2_prefactor_over_the_top_at_300_°C_per_s": "1.8e+12", "log10_rate_constant_per_s": {"rev-vdW-DF2": [1.4, 3.3, 4.7], "r²SCAN+rVV10": [0.7, 2.8, 4.2], "optB88-vdW": [0.9, 2.9, 4.3], "RPBE": [-1.4, 1.0, 2.7], "range": [2.8, 2.3, 2.0], "range_without_RPBE": [0.7, 0.5, 0.5]}}, "backward": {"rev-vdW-DF2_zero_point_change_to_the_top_eV": -0.06, "rev-vdW-DF2_prefactor_over_the_top_at_300_°C_per_s": "2.5e+13", "log10_rate_constant_per_s": {"rev-vdW-DF2": [-0.6, 1.9, 3.7], "r²SCAN+rVV10": [-1.4, 1.2, 3.1], "optB88-vdW": [-1.1, 1.5, 3.3], "RPBE": [-0.7, 1.9, 3.6], "range": [0.8, 0.7, 0.6], "range_without_RPBE": [0.8, 0.7, 0.6]}}}, "in_rev-vdW-DF2": {"apart": {"CH3CHCHC*": "C to 2 Al and 2 Ti; C to 1 Al", "CH2CHCHC*": "C to 2 Al and 2 Ti; C to 1 Al (×2)", "H*": "H to 1 Al and 2 Ti"}, "along_the_path": {"before": {"eV_against_the_top_on_the_structures_mesh": -1.11, "parting_C6–H7_Å": 1.1, "bonded": "C to 2 Al and 2 Ti"}, "top": {"eV_against_the_top_on_the_structures_mesh": 0.0, "parting_C6–H7_Å": 1.55, "bonded": "C to 2 Al and 2 Ti; C to 1 Al; H to 1 Al"}, "after": {"eV_against_the_top_on_the_structures_mesh": -1.5, "parting_C6–H7_Å": 2.62, "bonded": "C to 2 Al and 2 Ti; C to 1 Al (×2); H to 1 Al and 2 Ti"}}, "at_the_top": {"bonds_to_the_slab_Å": {"C1–Ti(s)": [2.09, 2.21], "C1–Al(s)": [2.1, 2.11], "C2–Al(s)": [2.25], "H7–Al(s)": [1.78]}, "own_bonds_Å": {"C1–C2": 1.46, "C2–H3": 1.1, "C2–C4": 1.41, "C4–H5": 1.1, "C4–C6": 1.42, "C6–H8": 1.1, "C6–H9": 1.1}, "bader_charge_e": -2.46, "bader_charges_e": {"C1": -1.63, "C2": -0.26, "H3": 0.02, "C4": -0.05, "H5": 0.03, "C6": -0.15, "H7": -0.45, "H8": 0.02, "H9": 0.02}, "work_function_eV": {"clean": 4.29, "with_it": 4.06}, "d_band_centre_of_the_bonded_atoms_when_clean_eV": 1.13, "largest_move_of_a_slab_atom_Å": 0.19, "wavenumbers_cm-1": "1306i 72 114 184 193 298 344 403 526 591 622 765 801 819 946 956 1020 1119 1205 1326 1367 1439 1462 2944 2965 3029 3055", "structure_Å": "C1 0.00 0.00 0.37; C2 0.54 -0.08 1.73; H3 0.67 -1.07 2.19; C4 0.93 1.02 2.50; H5 1.63 0.83 3.32; C6 0.57 2.36 2.21; H7 0.52 2.63 0.68; H8 -0.50 2.56 2.04; H9 1.03 3.16 2.80; Ti(s) -0.03 -1.46 -1.29; Ti(s) 0.01 1.31 -1.26; Al(s) -2.08 -0.06 0.07; Al(s) 2.09 -0.11 0.10; Al(s) 2.18 2.75 0.05"}}, "run_times": ["a search for a fragment's poses with the learned potential PET-MAD (93 atoms): 1,912 s on 16 vCPUs (Intel Xeon).", "a search for a step's saddles with the learned potential PET-MAD (93 atoms): 842 s on 16 vCPUs (AMD EPYC).", "rev-vdW-DF2 search for a saddle and its ends in our DFT code, with the learned potential PET-MAD choosing the steps (93 atoms): 474 s on 16 vCPUs (AMD EPYC).", "rev-vdW-DF2 relaxation of a slab in our DFT code (84 atoms): 24 s on 16 vCPUs (AMD EPYC).", "rev-vdW-DF2 single point on a slab in our DFT code, with a search for lower electronic states, 3 runs (84 to 93 atoms): 22 to 306 s each on 16 vCPUs (AMD EPYC).", "r²SCAN+rVV10 single point on a slab in our DFT code, with a search for lower electronic states, 2 runs (84 to 93 atoms): 85 to 389 s each on 16 vCPUs (AMD EPYC, Intel Xeon).", "optB88-vdW single point on a slab in our DFT code, with a search for lower electronic states, 2 runs (84 to 93 atoms): 35 to 44 s each on 16 vCPUs (AMD EPYC).", "RPBE single point on a slab in our DFT code, with a search for lower electronic states, 2 runs (84 to 93 atoms): 26 to 58 s each on 16 vCPUs (AMD EPYC, Intel Xeon).", "searches for saddles and their ends with a learned potential, and not DFT (93 atoms): 8 s on one shared H100.", "rev-vdW-DF2 force constants of an adsorbate by finite differences in our DFT code, 2 runs (93 atoms): 303 to 481 s each on 16 vCPUs (AMD EPYC)."]}